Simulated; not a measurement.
{"formula": "Rh3Ga2Al2", "space_group": "R-3m", "property": "Bader charges", "method": {"name": "r²SCAN, with Bader's analysis of the density", "program": "our DFT code", "known_error": "In our tests on over 100 crystals, our DFT code's and VASP's mean charges of an element differed by 0.01 e in the median, and by about 0.3 e at most, in perchlorates, where our DFT code's match a calculation with all the electrons."}, "notes": ["Sites are numbered by element in the order of the structure's list, and are given only where an element's atoms differ by 0.05 e or more.", "A Bader charge is not an oxidation state: in a salt it's usually smaller, and in an alloy it also counts how the atoms share the space.", "Our own script averages the atoms' charges, and gives any maximum of the density on a bond between two like atoms of a non-metal or metalloid to those atoms.", "Electrons between the atoms, as in an electride, count as an atom's unless the density has a maximum there."], "values": {"mean_charges_e": {"Rh": -1.66, "Ga": 0.48, "Al": 2.01}, "charges_of_unlike_sites_e": {"Rh1": -1.45, "Rh2": -1.77}, "mean_basin_volumes_Å3": {"Rh": 21.0, "Ga": 14.1, "Al": 5.8}}, "structure": {"cell": {"a": 4.183, "c": 20.348}, "sites": [["Rh", "3a", 0, 0, 0], ["Rh", "6c", 0, 0, 0.2525], ["Ga", "6c", 0, 0, 0.1288], ["Al", "6c", 0, 0, 0.3794]], "relaxed_in": "r²SCAN", "starting_structure": "a calculated one from the Alexandria database"}, "ground_state": {"method": "r²SCAN", "program": "our DFT code", "energy_above_hull_meV_per_atom": 87, "magnetic_order": "none"}, "run_times": {"this_property": ["Our DFT code, r²SCAN single point with Bader charges (7 atoms, 864 k-points): 30 s on 4 vCPUs (Intel Xeon)."]}}